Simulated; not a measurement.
{"step": "Si3H8* → SiH3SiH2* + SiH3*", "face": "NiSi(010)", "about": "Part of a network of reactions for the thermal atomic layer deposition of NiSi on itself. The slab was cut from the crystal at rev-vdW-DF2's lattice (a = 5.156, b = 3.364, c = 5.600 Å), and is 6.7 Å thick, with its lowest 40% of atoms held and Ni and Si outermost. In rev-vdW-DF2 its surface energy is 16% above that of the lowest face that was tried, (111), at chemical potentials midway between those of the film's equilibria with its two neighbouring solids. In rev-vdW-DF2's tests of this slab with Cl, CO and an adatom, a finer k-mesh than the energies' moved an energy of adsorption by up to 0.01 eV (0.9%), a wider cell (where the site was the same) by 0.05 eV (3.9%), and more held layers by 0.03 eV (2.3%), where the percentages are of those energies' mean size. Large adsorbates in the wide cell also shift the top atoms sideways, by up to 0.5 Å, which those tests don't cover. ", "method": "Plane-wave PAW DFT in our DFT code. rev-vdW-DF2 made the structures and vibrations, from starts that learned potentials proposed, and r²SCAN+rVV10, optB88-vdW and RPBE are single points on those structures. optB88-vdW is close kin to rev-vdW-DF2, so their agreement shows little, and RPBE has no dispersion, so it binds large fragments too weakly. A star marks what is adsorbed. Each fragment is alone in its cell on a clean face, where a film that grows is crowded and rough. Energies are electronic, with no zero-point energy unless they say so. The slab is Ni40Si40, with its lowest 32 atoms held, in a cell of 1.16 nm² by 25 Å, with a dipole correction. Its k-mesh is 2×2 shifted for structures and 3×3 shifted for energies, which are extrapolated from a Gaussian smearing of 0.2 eV. Each energy had a search for lower electronic states. rev-vdW-DF2's also tested for a magnet, and the other methods have spin only where it found one. Wavenumbers are with the slab held still, so by the reduced mass the stretch of a bond to one of its atoms is too low, by up to about half where that atom is much the lighter. Reactants and products are each at their lowest found, and apart, from runs that aren't among those timed here. For a metal complex that any cycle doses, a whole silane, H2, O2, O3 and N2O, that is only among the forms in which it lands from the gas. Free molecules and solids were relaxed in rev-vdW-DF2 too, in cells and meshes of their own, and each method has one cutoff for them and the slab. Atoms count as bonded within 1.22 times the sum of their covalent radii plus 0.1 Å, and hollows of different stacking aren't told apart.", "search": "The learned potential PET-MAD began 18 scans and 40 guesses with the bonds half made, and refined the lowest, which it also tried at 24 other places. Another learned potential climbed from 32 copies of the lowest tops. DFT tried 3 of the lowest paths, and a lower one may exist. Moves between sites and conformers are taken to be faster than the step. One calculator jumped between all these structures, which is the likely cause of any warning on its trajectory's energy.", "known_errors": ["Against 15 barriers of small molecules on Ru, Rh, Ir and NiAl, derived from measurements (three are those of functionals that match molecular beams, one of them RPBE), the mean absolute error was 0.41 eV (46% of the mean size) in rev-vdW-DF2, 0.50 (55%) in r²SCAN+rVV10, 0.35 (39%) in optB88-vdW and 0.16 (18%) in RPBE. On average rev-vdW-DF2 put the 7 from the gas 0.56 eV (77%) too low, the 5 splittings on the surface 0.29 eV (31%) too low and the 3 recombinations 0.28 eV (22%) too high. In rev-vdW-DF2, 29 differences between them of over 0.2 eV (0.87 on average) were 58% off, and 86% had the right sign. So rev-vdW-DF2 missed our pass mark (0.2 eV and 25%, with differences under 50% off and 85% right in sign). RPBE met it. Trends between faces are barely tested. No measured case had a halogen, a precursor or a large ligand, or was on Mo or a silicide.", "A random 162 steps were searched again on PET-MAD alone, about three times as hard and from another seed. In rev-vdW-DF2 its top was over 0.1 eV lower (about 14% of a typical barrier) in 24, and that much higher in 11. Only 10 of the lower ones were converged saddles that lead to the products, and those were at most 0.5 eV lower.", "As a test of the program alone, VASP made r²SCAN+rVV10 single points on the same structures for 1099 steps of smaller fragments without spin. Its barriers differed from our DFT code's by a mean 0.004 eV (0.6% of their mean size), and by at most 0.03."], "outcome": "The top is a saddle that was converged on DFT's forces, with a negative curvature along its mode. DFT relaxations from its two sides gave the structures before and after it. Those could stop at 0.05 eV/Å, so either may be a shelf and no true minimum.", "top_above_the_reactants_eV": {"r²SCAN+rVV10": 0.6, "optB88-vdW": 0.93, "RPBE": 0.84}, "top_above_the_free_molecule_eV": {"r²SCAN+rVV10": -1.28, "optB88-vdW": -0.6, "RPBE": 0.4, "signs": "differ, but only by RPBE's"}, "rates": {"about": "By transition-state theory, at kT/h over the highest in free energy of the top and the two sides, with no tunnelling, diffusion or count of equivalent paths. Where two fragments meet, a constant is per site, and is to be multiplied by both coverages. The adsorbate's atoms vibrate harmonically on a rigid slab, with imaginary modes and those under 50 cm⁻¹ raised to that, which understates the entropy of what is loosely bound.", "°C": [200, 300, 400], "forward": {"rev-vdW-DF2_zero_point_change_to_the_top_eV": -0.12, "rev-vdW-DF2_prefactor_over_the_top_at_300_°C_per_s": "5.2e+11", "log10_rate_constant_per_s": {"rev-vdW-DF2": [4.9, 6.1, 7.0], "r²SCAN+rVV10": [6.6, 7.5, 8.1], "optB88-vdW": [3.1, 4.6, 5.7], "RPBE": [4.0, 5.4, 6.3], "range": [3.5, 2.9, 2.4], "range_without_RPBE": [3.5, 2.9, 2.4]}}, "backward": {"rev-vdW-DF2_zero_point_change_to_the_top_eV": -0.11, "rev-vdW-DF2_prefactor_over_the_top_at_300_°C_per_s": "8.9e+12", "log10_rate_constant_per_s": {"rev-vdW-DF2": [-4.4, -1.3, 0.8], "r²SCAN+rVV10": [-6.2, -2.8, -0.4], "optB88-vdW": [-4.7, -1.6, 0.6], "RPBE": [-4.2, -1.2, 1.0], "range": [2.0, 1.6, 1.4], "range_without_RPBE": [1.8, 1.5, 1.2]}}, "from_the_gas": {"about": "Of an ideal gas that is trapped at every collision, and then either leaves or takes this step, on 15 sites a nm².", "collisions_per_site_and_s_at_10_Pa": [8400.0, 7600.0, 7000.0], "log10_chance_per_collision": {"rev-vdW-DF2": [0.0, 0.0, -0.1], "r²SCAN+rVV10": [0.0, 0.0, 0.0], "optB88-vdW": [-0.1, -0.8, -1.5], "RPBE": [-10.1, -9.5, -9.0], "range": [10.1, 9.5, 9.0], "range_without_RPBE": [0.1, 0.8, 1.5]}}}, "in_rev-vdW-DF2": {"apart": {"Si3H8*": "Si to 2 Ni (×2); H to 1 Ni (×2)", "SiH3SiH2*": "Si to 1 Ni and 2 Si; H to 1 Si; Si to 2 Ni; H to 1 Ni", "SiH3*": "Si to 1 Ni and 1 Si; H to 1 Ni"}, "along_the_path": {"before": {"eV_against_the_top_on_the_structures_mesh": -0.37, "parting_Si5–Si8_Å": 2.38, "bonded": "Si to 2 Ni and 1 Si; H to 1 Ni (×3); Si to 1 Ni; H to 1 Si"}, "top": {"eV_against_the_top_on_the_structures_mesh": 0.0, "parting_Si5–Si8_Å": 2.65, "bonded": "Si to 2 Ni and 1 Si; H to 1 Ni (×3); Si to 1 Si; Si to 1 Ni and 1 Si; H to 1 Si"}, "after": {"eV_against_the_top_on_the_structures_mesh": -1.09, "parting_Si5–Si8_Å": 4.38, "bonded": "Si to 2 Ni and 1 Si; H to 1 Ni (×3); Si to 1 Si; Si to 1 Ni and 1 Si"}}, "at_the_top": {"bonds_to_the_slab_Å": {"Si1–Ni(s)": [2.29, 2.44], "Si1–Si(s)": [2.78], "H2–Ni(s)": [1.6], "H4–Ni(s)": [1.62], "Si5–Si(s)": [2.57], "Si8–Ni(s)": [2.27], "Si8–Si(s)": [2.45], "H10–Si(s)": [1.61], "H11–Ni(s)": [1.61]}, "own_bonds_Å": {"Si1–H2": 1.71, "Si1–H3": 1.5, "Si1–H4": 1.67, "Si1–Si5": 2.36, "Si5–H6": 1.52, "Si5–H7": 1.5, "Si5–Si8": 2.65, "Si8–H9": 1.5, "Si8–H10": 1.75, "Si8–H11": 1.72}, "bader_charge_e": -0.37, "bader_charges_e": {"Si1": 1.52, "Si5": 1.19, "Si8": 1.37}, "work_function_eV": {"clean": 5.01, "with_it": 4.72}, "d_band_centre_of_the_bonded_atoms_when_clean_eV": -1.77, "largest_move_of_a_slab_atom_Å": 0.3, "wavenumbers_cm-1": "212i 101 109 162 165 175 253 269 325 375 399 448 487 496 543 556 569 603 611 677 864 881 1004 1020 1220 1414 1465 1502 1509 1980 2097 2106 2115", "structure_Å": "Si1 0.00 0.00 2.04; H2 0.76 1.47 1.60; H3 -0.93 0.49 3.11; H4 -0.89 -1.35 1.63; Si5 1.86 -1.37 2.51; H6 1.21 -2.23 3.58; H7 3.12 -0.85 3.14; Si8 1.91 -3.90 1.71; H9 2.19 -4.54 3.02; H10 3.55 -3.38 1.38; H11 0.20 -4.04 1.71; Si(s) 1.84 -0.62 0.05; Ni(s) -0.49 -1.32 0.05; Ni(s) 0.32 1.15 0.10; Si(s) 1.93 -5.73 0.07; Ni(s) 0.30 -3.96 0.11; Si(s) 4.14 -3.07 -0.09"}}, "doubts": ["Some of these results are doubtful; see the notes after them."], "notes_on_the_results": {"doubts": ["SiH3* has a pose 0.10 eV lower in rev-vdW-DF2 that counts as broken, though its Si–H distance is only 2.08 Å, so its energy depends on where a bond is taken to end."]}, "run_times": ["a search for a fragment's poses with the learned potential PET-MAD (91 atoms): 934 s on 16 vCPUs (Intel Xeon).", "a search for a step's saddles with the learned potential PET-MAD (91 atoms): 2,300 s on 16 vCPUs (AMD EPYC).", "rev-vdW-DF2 search for a saddle and its ends in our DFT code, with the learned potential PET-MAD choosing the steps, 2 runs (91 atoms): 345 to 1,047 s each on 16 vCPUs (Intel Xeon).", "rev-vdW-DF2 relaxation of a slab in our DFT code (80 atoms): 40 s on 16 vCPUs (Intel Xeon).", "rev-vdW-DF2 single point on a slab in our DFT code, with a search for lower electronic states, 3 runs (80 to 91 atoms): 38 to 545 s each on 16 vCPUs (AMD EPYC, Intel Xeon).", "r²SCAN+rVV10 single point on a slab in our DFT code, with a search for lower electronic states, 2 runs (80 to 91 atoms): 246 to 477 s each on 16 vCPUs (Intel Xeon).", "optB88-vdW single point on a slab in our DFT code, with a search for lower electronic states, 2 runs (80 to 91 atoms): 35 to 59 s each on 16 vCPUs (AMD EPYC).", "RPBE single point on a slab in our DFT code, with a search for lower electronic states, 2 runs (80 to 91 atoms): 28 to 88 s each on 16 vCPUs (AMD EPYC, Intel Xeon).", "searches for saddles and their ends with a learned potential, and not DFT (91 atoms): 8 s on one shared H100.", "rev-vdW-DF2 force constants of an adsorbate by finite differences in our DFT code, 2 runs (91 atoms): 928 to 1,371 s each on 16 vCPUs (Intel Xeon)."]}